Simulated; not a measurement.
{"formula": "C10H18N4O3", "space_group": "Cmcm", "property": "electric field gradients and quadrupole couplings", "method": {"name": "r²SCAN+rVV10", "program": "dft", "known_error": "In our tests on 74 crystals, 83 quadrupole couplings of various elements lay typically 10% from the measured ones, and within 25% four times in five, though small ones can be far off."}, "notes": ["The gradients are for atoms at rest. Vzz is the tensor's principal value of largest size. A coupling is the size of eQVzz/h, for the isotope's tabulated quadrupole moment Q (Stone, IAEA, INDC(NDS)-0833, 2021). A site's number counts its element's sites in the structure's order.", "Our tests had no ²H, and no ¹⁴N in a molecule. Where water or a CH₃, NH₃ or NH₄ group turns, a measured coupling is an average, and can be far smaller.", "The remaining notes are on the crystal's structure and ground state.", "In a crystal of molecules, the gap in r²SCAN+rVV10 was typically 35 to 45% narrower than by G₀W₀ in our tests."], "caution": "Some of these results are doubtful; see the notes after them.", "values": {"sites": {"C1": {"Vzz_1e21_V_per_m2": 2.96, "asymmetry": 0.11}, "C2": {"Vzz_1e21_V_per_m2": 3.4, "asymmetry": 0.37}, "C3": {"Vzz_1e21_V_per_m2": 1.38, "asymmetry": 0.39}, "H1": {"Vzz_1e21_V_per_m2": 3.62, "asymmetry": 0.1, "isotope": "2H", "quadrupole_coupling_size_MHz": 0.25, "highest_NQR_line_MHz": 0.194}, "H2": {"Vzz_1e21_V_per_m2": 3.22, "asymmetry": 0.14, "isotope": "2H", "quadrupole_coupling_size_MHz": 0.222, "highest_NQR_line_MHz": 0.175}, "H3": {"Vzz_1e21_V_per_m2": 2.78, "asymmetry": 0.02, "isotope": "2H", "quadrupole_coupling_size_MHz": 0.192, "highest_NQR_line_MHz": 0.145}, "H4": {"Vzz_1e21_V_per_m2": 2.65, "asymmetry": 0.03, "isotope": "2H", "quadrupole_coupling_size_MHz": 0.183, "highest_NQR_line_MHz": 0.139}, "H5": {"Vzz_1e21_V_per_m2": 2.79, "asymmetry": 0.04, "isotope": "2H", "quadrupole_coupling_size_MHz": 0.193, "highest_NQR_line_MHz": 0.147}, "O1": {"Vzz_1e21_V_per_m2": -13.1, "asymmetry": 0.91, "isotope": "17O", "quadrupole_coupling_size_MHz": 8.13, "highest_NQR_line_MHz": 2.18}, "O2": {"Vzz_1e21_V_per_m2": -13.0, "asymmetry": 0.79, "isotope": "17O", "quadrupole_coupling_size_MHz": 8.07, "highest_NQR_line_MHz": 2.21}, "N": {"Vzz_1e21_V_per_m2": -9.86, "asymmetry": 0.14, "Vzz_axis": "at 50° to its shortest bond (to C)", "isotope": "14N", "quadrupole_coupling_size_MHz": 4.87, "highest_NQR_line_MHz": 3.83}}}, "structure": {"cell": {"a": 9.68, "b": 6.409, "c": 18.107}, "sites": [["C", "8f", 0, 0.0213, 0.0383], ["C", "16h", 0.1312, 0.0411, 0.0743], ["C", "16h", 0.1528, 0.0835, 0.1544], ["H", "8f", 0, 0.3875, 0.7055], ["H", "16h", 0.0831, 0.4651, 0.5789], ["H", "16h", 0.1049, 0.2308, 0.1703], ["H", "16h", 0.1085, 0.0404, 0.6883], ["H", "16h", 0.263, 0.0933, 0.1655], ["O", "4c", 0, 0.6984, 0.25], ["O", "8f", 0, 0.4613, 0.6102], ["N", "16h", 0.2465, 0.0202, 0.0363]], "relaxed_in": "r²SCAN+rVV10", "starting_structure": "a measured one from the Crystallography Open Database"}, "ground_state": {"method": "r²SCAN+rVV10", "program": "dft", "energy_above_hull_meV_per_atom": 180, "magnetic_order": "none"}, "notes_on_the_results": {"notes": ["Among the atoms of N, Vzz lies along 4 different directions.", "By Löwdin's projections, N's p orbital along the axis of Vzz holds 1.55 electrons, and the two across it 1.10 each on average. These counts move charge from anions to cations, so they compare only between sites with like neighbours, and to about 0.03 electron. In our tests such counts followed large changes of a gradient, but not always those of about 10%.", "Where the asymmetry is near 1, Vzz's sign and axis say little.", "The remaining notes are on the crystal's structure and ground state.", "Its volume ends 7% smaller than in the measured structure from which it began. The calculation leaves out thermal and zero-point expansion."]}, "run_times": {"this_property": ["r²SCAN+rVV10 single point with electric field gradients (70 atoms, 64 k-points): 15 s on 16 vCPUs (AMD EPYC).", "r²SCAN+rVV10 single point (70 atoms, 64 k-points): 18 s on 16 vCPUs (AMD EPYC).", "Together these used 8.8 vCPU-minutes."]}}